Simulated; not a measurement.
{"formula": "B13N2", "space_group": "R-3m", "property": "band gap", "method": {"name": "HSE06, without phonons or spin–orbit coupling", "program": "dft", "known_error": "In our tests HSE06 left no gap in two magnets that are measured to have one of about 1 eV or more."}, "notes": ["The calculation keeps the crystal's symmetry, so it could miss a gap that needs orbitals or charges to order, or atoms to pair.", "The remaining notes are on the crystal's structure and ground state.", "r²SCAN can give a metal moments that are too large, or that the real one lacks, and can choose the wrong order."], "caution": "The crystal's structure or ground state is in some doubt; see the notes after the results.", "values": {"band_gap_eV": 0.0, "sizes_of_the_largest_moments_within_atomic_spheres_μB": {"B": 0.18}}, "structure": {"cell": {"a": 5.479, "c": 12.407}, "sites": [["B", "3a", 0, 0, 0], ["B", "18h", 0.1094, 0.8906, 0.3873], ["B", "18h", 0.161, 0.839, 0.1423], ["N", "6c", 0, 0, 0.1149]], "relaxed_in": "r²SCAN", "starting_structure": "a calculated one from the Materials Project"}, "ground_state": {"method": "r²SCAN", "program": "dft", "energy_above_hull_meV_per_atom": 139, "band_gap_eV": 0.0, "magnetic_order": "antiferromagnetic"}, "notes_on_the_results": {"notes": ["The bands touch, cross or nearly do, so any gap is under 0.05 eV.", "The band edges aren't followed once the gap has closed, so how far the bands overlap or have crossed is unknown.", "The remaining notes are on the crystal's structure and ground state.", "In its magnetic order, a distortion strains the crystal by up to 2.0% and shifts atoms by up to 0.05 Å, which is averaged out in the structure that is given."]}, "run_times": {"this_property": ["HSE06 single point with band energies (30 atoms, 75 k-points, bands at 4 k-points, spin-polarised): 6.3 min on 16 vCPUs (AMD EPYC)."]}}